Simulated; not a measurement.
{"series": "Capture at the levels of F_O–v_O in bixbyite In₂O₃", "what_changes": "the charge", "about": "These values are gathered from the members' own records, and the series may have further members that aren't given here. A pair of members is compared in the methods that have both. The methods disagree on it if two put it in opposite orders, each by more than any stated margin, and it's otherwise too close to tell if one is within that margin. Signs are counted likewise. A percentage is null where the mean size is within the margin. Agreement between methods doesn't show that they're right.", "quantities": [{"quantity": "the level above the valence band, in eV", "methods_and_checks": ["DFT, in supercells of 120 to 224 sites, with the screened hybrid HSE06, r²SCAN with 1/ε∞ of exact exchange (DD-r²SCAN), the middle-range hybrid HISS and plain r²SCAN. Each has its own band edges and its own curves, along the line between the two charges' minima. A small v is a vacancy. HSE06's levels passed their lab check, missing 55 measured ones, mostly in Si, Ge and GaN, by 0.13 eV on average (10% of the gap), while HISS's and r²SCAN's failed it. HSE06's differences within a host missed by 0.14 eV, nearly their own mean size, its only three in oxides were about 0.4 eV too shallow, and no gate oxide or silicon nitride was checked."], "members": [{"member": "(+3/+2)", "note": "Its own record has further notes.", "HSE06": 2.16, "DD-r²SCAN": 2.66, "HISS": 2.84, "r²SCAN": 1.32}, {"member": "(+2/+1)", "note": "Its own record has further notes.", "HSE06": 2.26, "DD-r²SCAN": 2.8, "HISS": 2.89, "r²SCAN": 1.49}], "agreement": {"margin": 0.03, "all methods": {"on_each_member's_sign": {"disagree": 0}, "on_each_pair's_order": {"disagree": 0}}, "DD-r²SCAN against HSE06": {"on_each_member's_sign": {"disagree": 0}, "on_each_pair's_order": {"disagree": 0}, "mean_difference": 0.52, "mean_absolute_difference_as_percent_of_the_mean_size": 23.5, "mean_absolute_difference_in_changes_between_members_as_percent_of_their_mean_size": 40.0}, "HISS against HSE06": {"on_each_member's_sign": {"disagree": 0}, "on_each_pair's_order": {"disagree": 0}, "mean_difference": 0.655, "mean_absolute_difference_as_percent_of_the_mean_size": 29.6, "mean_absolute_difference_in_changes_between_members_as_percent_of_their_mean_size": 50.0}, "r²SCAN against HSE06": {"on_each_member's_sign": {"disagree": 0}, "on_each_pair's_order": {"disagree": 0}, "mean_difference": -0.805, "mean_absolute_difference_as_percent_of_the_mean_size": 36.4, "mean_absolute_difference_in_changes_between_members_as_percent_of_their_mean_size": 70.0}}}, {"quantity": "the mean of the two charges' relaxation energies, in eV", "methods_and_checks": ["DFT, in supercells of 120 to 224 sites, with the screened hybrid HSE06, r²SCAN with 1/ε∞ of exact exchange (DD-r²SCAN), the middle-range hybrid HISS and plain r²SCAN. Each has its own band edges and its own curves, along the line between the two charges' minima. A small v is a vacancy. These missed their lab check: 20 in HSE06, mostly in GaN, were too large by 0.17 eV on average (53% of their mean), as an offset and not a factor, though changes within a host were good to 28%."], "members": [{"member": "(+3/+2)", "note": "Its own record has further notes. HSE06's, DD-r²SCAN's, HISS's and r²SCAN's rest on an extended curve.", "DD-r²SCAN": 0.72, "HISS": 0.78, "r²SCAN": 0.48}, {"member": "(+2/+1)", "note": "Its own record has further notes. HSE06's, DD-r²SCAN's, HISS's and r²SCAN's rest on an extended curve.", "HSE06": 0.62, "DD-r²SCAN": 0.68, "HISS": 0.79, "r²SCAN": 0.45}]}, {"quantity": "the classical barrier to capturing an electron, in eV, where the level is in the gap and the curves give one under 2.5", "methods_and_checks": ["DFT, in supercells of 120 to 224 sites, with the screened hybrid HSE06, r²SCAN with 1/ε∞ of exact exchange (DD-r²SCAN), the middle-range hybrid HISS and plain r²SCAN. Each has its own band edges and its own curves, along the line between the two charges' minima. A small v is a vacancy. These missed their lab check: half of 16 in HSE06 were 0.12 to 2.3 eV where the measured activation energy is under 0.09, so a high one doesn't show that the real capture is slow."], "members": [{"member": "(+3/+2)", "note": "Its own record has further notes. HSE06's, DD-r²SCAN's, HISS's and r²SCAN's rest on an extended curve.", "HSE06": 0.0, "DD-r²SCAN": 0.02, "HISS": 0.0, "r²SCAN": 0.0}, {"member": "(+2/+1)", "note": "Its own record has further notes. HSE06's, DD-r²SCAN's, HISS's and r²SCAN's rest on an extended curve.", "HSE06": 0.02, "DD-r²SCAN": 0.02, "HISS": 0.0, "r²SCAN": 0.03}], "agreement": {"margin": 0.03, "all methods": {"on_each_member's_sign": {"agree": 0, "disagree": 0}, "on_each_pair's_order": {"agree": 0, "disagree": 0}}, "DD-r²SCAN against HSE06": {"on_each_member's_sign": {"agree": 0, "disagree": 0}, "on_each_pair's_order": {"agree": 0, "disagree": 0}, "mean_difference": 0.01, "mean_absolute_difference_as_percent_of_the_mean_size": null, "mean_absolute_difference_in_changes_between_members_as_percent_of_their_mean_size": null}, "HISS against HSE06": {"on_each_member's_sign": {"agree": 0, "disagree": 0}, "on_each_pair's_order": {"agree": 0, "disagree": 0}, "mean_difference": -0.01, "mean_absolute_difference_as_percent_of_the_mean_size": null, "mean_absolute_difference_in_changes_between_members_as_percent_of_their_mean_size": null}, "r²SCAN against HSE06": {"on_each_member's_sign": {"agree": 0, "disagree": 0}, "on_each_pair's_order": {"agree": 0, "disagree": 0}, "mean_difference": 0.005, "mean_absolute_difference_as_percent_of_the_mean_size": null, "mean_absolute_difference_in_changes_between_members_as_percent_of_their_mean_size": null}}}, {"quantity": "the classical barrier to capturing a hole, in eV, where the level is in the gap and the curves give one under 2.5", "methods_and_checks": ["DFT, in supercells of 120 to 224 sites, with the screened hybrid HSE06, r²SCAN with 1/ε∞ of exact exchange (DD-r²SCAN), the middle-range hybrid HISS and plain r²SCAN. Each has its own band edges and its own curves, along the line between the two charges' minima. A small v is a vacancy. These missed their lab check: half of 16 in HSE06 were 0.12 to 2.3 eV where the measured activation energy is under 0.09, so a high one doesn't show that the real capture is slow."], "members": [{"member": "(+3/+2)", "note": "Its own record has further notes."}, {"member": "(+2/+1)", "note": "Its own record has further notes."}]}]}